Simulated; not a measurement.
{"formula": "C20H28MgNa2O26", "space_group": "C2/m", "property": "band gap under pressure", "method": {"name": "r²SCAN+rVV10, from cells of slightly less and more volume with the shape and atoms relaxed, at 0 K", "program": "dft", "known_error": "In our tests of r²SCAN on nine mostly stiff crystals without moments, the gap's dE/d ln V was on average 1.0 eV from the measured one and its dE/dP 7 meV per GPa, though a soft crystal's error per GPa can be many times that."}, "notes": ["Its molecules, chains or layers are only weakly bound to one another, so the modulus, and any slope per GPa, is rough.", "The remaining notes are on the crystal's structure and ground state.", "The gap in r²SCAN+rVV10 is typically 20 to 30% too narrow, by our tests."], "values": {"gap_slope_with_pressure_meV_per_GPa": -282, "gap_slope_with_log_volume_eV": 5.23, "least_direct_gap_slope_with_log_volume_eV": 5.25, "hydrostatic_bulk_modulus_GPa": 18.5}, "structure": {"cell": {"a": 7.003, "b": 20.217, "c": 10.226, "beta": 101.97}, "sites": [["Na", "4i", 0.3164, 0, 0.3266], ["Mg", "2a", 0, 0, 0], ["H", "4h", 0, 0.1259, 0.5], ["H", "4h", 0, 0.3666, 0.5], ["H", "8j", 0.0838, 0.3726, 0.0631], ["H", "8j", 0.0876, 0.1297, 0.0602], ["H", "8j", 0.1037, 0.039, 0.776], ["H", "8j", 0.1299, 0.4612, 0.9394], ["H", "8j", 0.2245, 0.4617, 0.3993], ["H", "8j", 0.2175, 0.2485, 0.1581], ["C", "4h", 0, 0.1793, 0.5], ["C", "4h", 0, 0.3131, 0.5], ["C", "8j", 0.1009, 0.2112, 0.6141], ["C", "8j", 0.1006, 0.2811, 0.6142], ["C", "8j", 0.2002, 0.1645, 0.7233], ["C", "8j", 0.1987, 0.3287, 0.7217], ["O", "4g", 0, 0.1003, 0], ["O", "4g", 0, 0.4023, 0], ["O", "4i", 0.0382, 0, 0.803], ["O", "4i", 0.2989, 0, 0.0848], ["O", "4i", 0.3278, 0, 0.5625], ["O", "8j", 0.1964, 0.1043, 0.6987], ["O", "8j", 0.1973, 0.3881, 0.6984], ["O", "8j", 0.2158, 0.1942, 0.1618], ["O", "8j", 0.2159, 0.6879, 0.1635]], "relaxed_in": "r²SCAN+rVV10", "starting_structure": "a measured one from the Crystallography Open Database"}, "ground_state": {"method": "r²SCAN+rVV10", "program": "dft", "energy_above_hull_meV_per_atom": 88, "band_gap_eV": 2.87, "magnetic_order": "none"}, "notes_on_the_results": {"notes": ["With 2% less and more volume (steps of 0.02 in ln V), and the shape and atoms relaxed, the pressure changes by +0.39 and −0.35 GPa, which is a bulk modulus of 18.5 GPa. Each 1% of volume changes a by 0.77%, b by 0.07% and c by 0.19%, and the angles too.", "The r²SCAN+rVV10 gap changes by −105 meV when squeezed and by +104 meV when stretched, so dE/d ln V is 5.23 eV and dE/dP is −282.5 meV per GPa.", "The gap stays direct, so the least direct gap has nearly the same slope.", "The remaining notes are on the crystal's structure and ground state.", "Its volume ends 6% smaller than in the measured structure from which it began. The calculation leaves out thermal and zero-point expansion."]}, "run_times": {"this_property": ["r²SCAN+rVV10 relaxation in a fixed cell, 9 runs (77 atoms, 60 k-points): from 29 s (1 step) to 3.0 min (6 steps) on 16 vCPUs, summing to 14 min.", "r²SCAN+rVV10 single point with band energies, 3 runs (77 atoms, 16 k-points): from 18 s (bands at 30 k-points) to 33 s (bands at 31 k-points) on 16 vCPUs, summing to 70 s.", "Together these used 4.1 vCPU-hours."]}}